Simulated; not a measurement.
{"formula": "Y2MnAl3", "space_group": "R-3m", "property": "Bader charges", "method": {"name": "r²SCAN, with Bader's analysis of the density", "program": "our DFT code", "known_error": "In our tests on over 100 crystals, our DFT code's and VASP's mean charges of an element differed by 0.01 e in the median, and by about 0.3 e at most, in perchlorates, where our DFT code's match a calculation with all the electrons."}, "notes": ["A Bader charge is not an oxidation state: in a salt it's usually smaller, and in an alloy it also counts how the atoms share the space.", "Our own script averages the atoms' charges, and gives any maximum of the density on a bond between two like atoms of a non-metal or metalloid to those atoms.", "Electrons between the atoms, as in an electride, count as an atom's unless the density has a maximum there.", "The remaining notes are on the crystal's structure and ground state.", "r²SCAN can give a metal moments that are too large, or that the real one lacks, and can choose the wrong order."], "structure": {"cell": {"a": 5.599, "c": 13.337}, "sites": [["Y", "6c", 0, 0, 0.3745], ["Mn", "3a", 0, 0, 0], ["Al", "9d", 0.5, 0, 0.5]], "relaxed_in": "r²SCAN", "starting_structure": "a calculated one, made by putting other elements into a structure from the Materials Project or the Crystallography Open Database and relaxing it with the learned potential PET-OMat"}, "values": {"mean_charges_e": {"Y": 1.42, "Mn": -0.7, "Al": -0.71}, "mean_basin_volumes_Å3": {"Y": 17.1, "Mn": 20.9, "Al": 21.9}}, "ground_state": {"method": "r²SCAN", "program": "our DFT code", "energy_above_hull_meV_per_atom": 0, "magnetic_order": "ferromagnetic"}, "run_times": {"this_property": ["Our DFT code, r²SCAN single point with Bader charges (6 atoms, 1,024 k-points, spin-polarised): 32 s on 4 vCPUs (AMD EPYC)."]}}